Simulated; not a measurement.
{"formula": "Ac3MnRe2N8", "space_group": "P-3m1", "property": "Bader charges", "method": {"name": "r²SCAN, with Bader's analysis of the density", "program": "our DFT code", "known_error": "In our tests on over 100 crystals, our DFT code's and VASP's mean charges of an element differed by 0.01 e in the median, and by about 0.3 e at most, in perchlorates, where our DFT code's match a calculation with all the electrons."}, "notes": ["Sites are numbered by element in the order of the structure's list, and are given only where an element's atoms differ by 0.05 e or more.", "A Bader charge is not an oxidation state: in a salt it's usually smaller, and in an alloy it also counts how the atoms share the space.", "Our own script averages the atoms' charges, and gives any maximum of the density on a bond between two like atoms of a non-metal or metalloid to those atoms.", "Electrons between the atoms, as in an electride, count as an atom's unless the density has a maximum there.", "The values leave out spin–orbit coupling.", "The remaining notes are on the crystal's structure and ground state.", "r²SCAN can give a metal moments that are too large, or that the real one lacks, and can choose the wrong order."], "caution": "The crystal's structure or ground state is in some doubt; see the notes after the results.", "values": {"mean_charges_e": {"Mn": 1.38, "Ac": 2.12, "Re": 2.1, "N": -1.49}, "charges_of_unlike_sites_e": {"Ac1": 2.2, "Ac2": 2.08}, "mean_basin_volumes_Å3": {"Mn": 9.5, "Ac": 22.0, "Re": 12.2, "N": 14.5}}, "structure": {"cell": {"a": 5.754, "c": 7.524}, "sites": [["Mn", "1a", 0, 0, 0], ["Ac", "1b", 0, 0, 0.5], ["Ac", "2d", "1/3", "2/3", 0.15], ["Re", "2d", "1/3", "2/3", 0.7088], ["N", "2d", "1/3", "2/3", 0.4697], ["N", "6i", 0.1658, 0.8342, 0.8079]], "relaxed_in": "r²SCAN", "starting_structure": "a calculated one from the Alexandria database"}, "ground_state": {"method": "r²SCAN", "program": "our DFT code", "energy_above_hull_meV_per_atom": 1, "magnetic_order": "ferromagnetic"}, "notes_on_the_results": {"notes": ["The remaining notes are on the crystal's structure and ground state.", "The Mn ions lie on a symmetry axis and, by a rough count from the net moment, may have their d level partly filled. Uniform strains that split it led to no clearly lower state, but no run started from a Jahn–Teller distortion that alternates from ion to ion. So r²SCAN could have missed a gap that needs such a distortion, or an order of the orbitals or charges.", "The ground state's Fermi level lies about 0.5 eV above a gap of about 0.7 eV, with 1 electron between them for every 14 atoms."]}, "run_times": {"this_property": ["Our DFT code, r²SCAN single point with Bader charges (14 atoms, 525 k-points, spin-polarised): 37 s on 16 vCPUs (Intel Xeon)."]}}